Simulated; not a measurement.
{"formula": "TaFe4Co", "space_group": "F-43m", "property": "magnetocrystalline anisotropy and orbital moments", "method": {"name": "r²SCAN with spin–orbit coupling, by second variation with a local stand-in for r²SCAN's exchange–correlation kernel in the spins' response", "program": "dft", "known_error": "We haven't tested its orbital moments against measurements."}, "notes": ["Orbital moments are means over a site's atoms, within atomic spheres, in second variation, and positive where parallel to the atom's spin.", "The finest k-mesh has 512 points, with 54 empty bands and a smearing of 0.1 eV.", "The remaining notes are on the crystal's structure and ground state.", "r²SCAN puts the magnetic metals Cr, Fe and Co too low in energy beside many of their compounds, so one that has been made can seem unstable, most of all where that element is among its competing phases.", "r²SCAN can give a metal moments that are too large, or that the real one lacks, and can choose the wrong order."], "values": {"anisotropy_constant_MJ_per_m3": null, "spin_magnetisation_T": 1.58, "orbital_moments_μB": {"spins along a": {"Ta": -0.053, "Fe": 0.067, "Co": 0.186}}}, "structure": {"cell": {"a": 6.697}, "sites": [["Ta", "4a", 0, 0, 0], ["Fe", "16e", 0.6249, 0.6249, 0.6249], ["Co", "4c", 0.25, 0.25, 0.25]], "relaxed_in": "r²SCAN", "starting_structure": "a calculated one from the Alexandria database"}, "ground_state": {"method": "r²SCAN", "program": "dft", "energy_above_hull_meV_per_atom": 159, "magnetic_order": "ferrimagnetic"}, "notes_on_the_results": {"notes": ["Spin–orbit coupling is added to the collinear state by second variation. In r²SCAN the spin moments within atomic spheres are Ta −0.64, Fe 2.42, Co 1.95 μB.", "The crystal and its order are cubic, so to second order in the coupling no direction is favoured. The fourth-order constant that is left isn't calculated. In a metal it is usually some hundredths of a MJ/m³, but can be much more where an atom has a large orbital moment."]}, "run_times": {"this_property": ["r²SCAN single point with force-theorem magnetic anisotropy (6 atoms, 8×8×8 k-mesh, spin-polarised): 79 s on 4 vCPUs (Intel Xeon)."]}}